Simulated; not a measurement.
{"formula": "NaUO(PO4)", "space_group": "C2/c", "property": "magnetic ground state among collinear orders", "method": {"name": "r²SCAN+U (U = 1 eV on uranium)", "program": "dft", "known_error": "On oxides and halides of Ce and uranium we have tested it on only two measured magnets, which are too few to give its error."}, "notes": ["The moments are spins alone, and a site's is that within a sphere whose radius is about 0.4 of its atom's shortest bond.", "The values with spin–orbit coupling rest on a further run, with no atom moved and the spins started along c. All the others leave it out. A small change in an actinide's spin doesn't show that the coupling matters little.", "The moments on uranium are the spins alone, without the orbital moment, which opposes the spin and is usually as large or larger. The real moments on uranium, and their order, may be quite different, or they may vanish.", "In our tests on UO₂, CeO₂ and CeF₃, the gap in r²SCAN+U was about 1 to 3 eV too narrow (against the measured gaps in Chen and Kaltsoyannis, J. Phys. Chem. C 126, 11426, 2022; Lukens et al., Chemical Science, 2023; and Itoh et al., Journal of Luminescence, 2009).", "With spin–orbit coupling a gap in r²SCAN+U is usually too narrow, so it needn't be nearer the real one than the gap without."], "caution": "Some of these results are doubtful; see the notes after them.", "structure": {"cell": {"a": 7.195, "b": 9.074, "c": 7.839, "beta": 112.95}, "sites": [["Na", "4e", 0, 0.3384, 0.25], ["U", "4a", 0, 0, 0], ["P", "4e", 0, 0.6703, 0.25], ["O", "4e", 0, 0.0889, 0.25], ["O", "8f", 0.0939, 0.2312, 0.6435], ["O", "8f", 0.1608, 0.4317, 0.8876]], "relaxed_in": "r²SCAN+U (U = 1 eV on uranium)", "starting_structure": "a calculated one from the Alexandria database"}, "values": {"magnetic_order": "antiferromagnetic", "kind_of_order_is_decided_in_this_method": true, "net_moment_μB_per_formula_unit": 0.0, "site_moments_μB": {"U": [1.63, -1.63]}, "with_spin_orbit": {"sizes_of_spin_moments_μB": {"U": 1.55}}, "without_it_on_the_same_k_points": {"sizes_of_spin_moments_μB": {"U": 1.63}}, "list_of_orders": [{"order": "spins opposed in all of the U–U pairs at 3.92 Å and half at 5.79 Å", "energy_meV_per_magnetic_atom": -6.7}, {"order": "spins opposed in all of the U–U pairs at 3.92 Å and all at 5.79 Å", "energy_meV_per_magnetic_atom": -6.6}, {"order": "the ground state's order (spins opposed in all of the U–U pairs at 3.92 Å and none at 5.79 Å)", "energy_meV_per_magnetic_atom": -6.6}, {"order": "spins opposed in half of the U–U pairs at 3.92 Å and none at 5.79 Å", "energy_meV_per_magnetic_atom": -3.3}, {"order": "parallel spins", "energy_meV_per_magnetic_atom": 0}]}, "ground_state": {"method": "r²SCAN+U", "program": "dft", "energy_above_hull_meV_per_atom": 31}, "notes_on_the_results": {"notes": ["By their coarse meshes of k-points, the list's energies can be several meV off.", "Spins are opposed in all of the U–U pairs at 3.92 Å. The spins form alternating (001) layers, 3.6 Å apart.", "This is the lowest state found from nine collinear starts. The list's distances and energies, per U, are from rougher runs with fewer k-points, on the structure relaxed from parallel spins. With the full k-points, and relaxed only where that promised a gain, this state lies 6.8 meV per U below parallel spins. Relaxing this order promised next to no gain, so its structure is the one to which the parallel start relaxed. The order that is lowest in the list has no final run to set against this one, so the pattern of the opposed spins is in doubt. The list leaves out further states, from −3.3 up.", "The electrons with a U may settle in several states, and this is the lowest that a search found in this cell."]}}